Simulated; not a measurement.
{"formula": "C26H26N2O3S", "space_group": "P1", "property": "electric field gradients and quadrupole couplings", "method": {"name": "r²SCAN+rVV10", "program": "dft", "known_error": "In our tests on 74 crystals, 83 quadrupole couplings of various elements lay typically 10% from the measured ones, and within 25% four times in five, though small ones can be far off."}, "notes": ["The gradients are for atoms at rest. Vzz is the tensor's principal value of largest size. A coupling is the size of eQVzz/h, for the isotope's tabulated quadrupole moment Q (Stone, IAEA, INDC(NDS)-0833, 2021). A site's number counts its element's sites in the structure's order.", "Our tests had no ²H, and no ¹⁴N in a molecule. Where water or a CH₃, NH₃ or NH₄ group turns, a measured coupling is an average, and can be far smaller."], "caution": "Some of these results are doubtful; see the notes after them.", "values": {"sites": {"C1": {"Vzz_1e21_V_per_m2": 2.02, "asymmetry": 0.22}, "C2": {"Vzz_1e21_V_per_m2": 3.14, "asymmetry": 0.12}, "C3": {"Vzz_1e21_V_per_m2": 3.94, "asymmetry": 0.2}, "C4": {"Vzz_1e21_V_per_m2": 1.86, "asymmetry": 0.65}, "C5": {"Vzz_1e21_V_per_m2": 2.9, "asymmetry": 0.27}, "C6": {"Vzz_1e21_V_per_m2": 3.17, "asymmetry": 0.16}, "C7": {"Vzz_1e21_V_per_m2": 2.16, "asymmetry": 0.9}, "C8": {"Vzz_1e21_V_per_m2": 3.1, "asymmetry": 0.02}, "C9": {"Vzz_1e21_V_per_m2": 3.3, "asymmetry": 0.23}, "C10": {"Vzz_1e21_V_per_m2": 3.94, "asymmetry": 0.06}, "C11": {"Vzz_1e21_V_per_m2": 2.66, "asymmetry": 0.2}, "C12": {"Vzz_1e21_V_per_m2": 2.59, "asymmetry": 0.12}, "C13": {"Vzz_1e21_V_per_m2": 2.66, "asymmetry": 0.14}, "C14": {"Vzz_1e21_V_per_m2": 2.93, "asymmetry": 0.14}, "C15": {"Vzz_1e21_V_per_m2": -3.26, "asymmetry": 0.47}, "C16": {"Vzz_1e21_V_per_m2": -2.72, "asymmetry": 0.85}, "C17": {"Vzz_1e21_V_per_m2": 2.8, "asymmetry": 0.09}, "C18": {"Vzz_1e21_V_per_m2": 2.05, "asymmetry": 0.5}, "C19": {"Vzz_1e21_V_per_m2": 3.09, "asymmetry": 0.25}, "C20": {"Vzz_1e21_V_per_m2": -3.39, "asymmetry": 0.55}, "C21": {"Vzz_1e21_V_per_m2": 2.07, "asymmetry": 0.49}, "C22": {"Vzz_1e21_V_per_m2": 3.3, "asymmetry": 0.23}, "C23": {"Vzz_1e21_V_per_m2": 2.97, "asymmetry": 0.24}, "C24": {"Vzz_1e21_V_per_m2": 3.29, "asymmetry": 0.13}, "C25": {"Vzz_1e21_V_per_m2": 3.24, "asymmetry": 0.12}, "C26": {"Vzz_1e21_V_per_m2": 4.05, "asymmetry": 0.02}, "H1": {"Vzz_1e21_V_per_m2": 2.76, "asymmetry": 0.11, "isotope": "2H", "quadrupole_coupling_size_MHz": 0.191, "highest_NQR_line_MHz": 0.148}, "H2": {"Vzz_1e21_V_per_m2": 2.82, "asymmetry": 0.06, "isotope": "2H", "quadrupole_coupling_size_MHz": 0.195, "highest_NQR_line_MHz": 0.149}, "H3": {"Vzz_1e21_V_per_m2": 2.7, "asymmetry": 0.1, "isotope": "2H", "quadrupole_coupling_size_MHz": 0.187, "highest_NQR_line_MHz": 0.145}, "H4": {"Vzz_1e21_V_per_m2": 2.88, "asymmetry": 0.05, "isotope": "2H", "quadrupole_coupling_size_MHz": 0.199, "highest_NQR_line_MHz": 0.152}, "H5": {"Vzz_1e21_V_per_m2": 2.67, "asymmetry": 0.08, "isotope": "2H", "quadrupole_coupling_size_MHz": 0.184, "highest_NQR_line_MHz": 0.142}, "H6": {"Vzz_1e21_V_per_m2": 2.85, "asymmetry": 0.06, "isotope": "2H", "quadrupole_coupling_size_MHz": 0.197, "highest_NQR_line_MHz": 0.151}, "H7": {"Vzz_1e21_V_per_m2": 2.75, "asymmetry": 0.1, "isotope": "2H", "quadrupole_coupling_size_MHz": 0.19, "highest_NQR_line_MHz": 0.147}, "H8": {"Vzz_1e21_V_per_m2": 2.82, "asymmetry": 0.09, "isotope": "2H", "quadrupole_coupling_size_MHz": 0.195, "highest_NQR_line_MHz": 0.151}, "H9": {"Vzz_1e21_V_per_m2": 2.8, "asymmetry": 0.08, "isotope": "2H", "quadrupole_coupling_size_MHz": 0.193, "highest_NQR_line_MHz": 0.149}, "H10": {"Vzz_1e21_V_per_m2": 2.57, "asymmetry": 0.08, "isotope": "2H", "quadrupole_coupling_size_MHz": 0.178, "highest_NQR_line_MHz": 0.137}, "H11": {"Vzz_1e21_V_per_m2": 2.71, "asymmetry": 0.06, "isotope": "2H", "quadrupole_coupling_size_MHz": 0.187, "highest_NQR_line_MHz": 0.143}, "H12": {"Vzz_1e21_V_per_m2": 2.74, "asymmetry": 0.08, "isotope": "2H", "quadrupole_coupling_size_MHz": 0.19, "highest_NQR_line_MHz": 0.146}, "H13": {"Vzz_1e21_V_per_m2": 2.71, "asymmetry": 0.08, "isotope": "2H", "quadrupole_coupling_size_MHz": 0.187, "highest_NQR_line_MHz": 0.144}, "H14": {"Vzz_1e21_V_per_m2": 2.68, "asymmetry": 0.06, "isotope": "2H", "quadrupole_coupling_size_MHz": 0.185, "highest_NQR_line_MHz": 0.142}, "H15": {"Vzz_1e21_V_per_m2": 2.76, "asymmetry": 0.07, "isotope": "2H", "quadrupole_coupling_size_MHz": 0.191, "highest_NQR_line_MHz": 0.146}, "H16": {"Vzz_1e21_V_per_m2": 2.79, "asymmetry": 0.07, "isotope": "2H", "quadrupole_coupling_size_MHz": 0.193, "highest_NQR_line_MHz": 0.148}, "H17": {"Vzz_1e21_V_per_m2": 2.83, "asymmetry": 0.11, "isotope": "2H", "quadrupole_coupling_size_MHz": 0.196, "highest_NQR_line_MHz": 0.152}, "H18": {"Vzz_1e21_V_per_m2": 2.88, "asymmetry": 0.05, "isotope": "2H", "quadrupole_coupling_size_MHz": 0.199, "highest_NQR_line_MHz": 0.152}, "H19": {"Vzz_1e21_V_per_m2": 2.82, "asymmetry": 0.05, "isotope": "2H", "quadrupole_coupling_size_MHz": 0.195, "highest_NQR_line_MHz": 0.149}, "H20": {"Vzz_1e21_V_per_m2": 2.8, "asymmetry": 0.1, "isotope": "2H", "quadrupole_coupling_size_MHz": 0.194, "highest_NQR_line_MHz": 0.15}, "H21": {"Vzz_1e21_V_per_m2": 2.89, "asymmetry": 0.09, "isotope": "2H", "quadrupole_coupling_size_MHz": 0.2, "highest_NQR_line_MHz": 0.154}, "H22": {"Vzz_1e21_V_per_m2": 2.78, "asymmetry": 0.11, "isotope": "2H", "quadrupole_coupling_size_MHz": 0.192, "highest_NQR_line_MHz": 0.149}, "H23": {"Vzz_1e21_V_per_m2": 2.81, "asymmetry": 0.06, "isotope": "2H", "quadrupole_coupling_size_MHz": 0.194, "highest_NQR_line_MHz": 0.149}, "H24": {"Vzz_1e21_V_per_m2": 2.72, "asymmetry": 0.1, "isotope": "2H", "quadrupole_coupling_size_MHz": 0.188, "highest_NQR_line_MHz": 0.146}, "H25": {"Vzz_1e21_V_per_m2": 2.73, "asymmetry": 0.07, "isotope": "2H", "quadrupole_coupling_size_MHz": 0.189, "highest_NQR_line_MHz": 0.145}, "H26": {"Vzz_1e21_V_per_m2": 2.75, "asymmetry": 0.06, "isotope": "2H", "quadrupole_coupling_size_MHz": 0.19, "highest_NQR_line_MHz": 0.145}, "O1": {"Vzz_1e21_V_per_m2": 11.8, "asymmetry": 0.19, "isotope": "17O", "quadrupole_coupling_size_MHz": 7.33, "highest_NQR_line_MHz": 2.18}, "O2": {"Vzz_1e21_V_per_m2": 12.1, "asymmetry": 0.19, "isotope": "17O", "quadrupole_coupling_size_MHz": 7.48, "highest_NQR_line_MHz": 2.23}, "O3": {"Vzz_1e21_V_per_m2": 12.0, "asymmetry": 0.18, "isotope": "17O", "quadrupole_coupling_size_MHz": 7.4, "highest_NQR_line_MHz": 2.21}, "N1": {"Vzz_1e21_V_per_m2": -9.44, "asymmetry": 0.03, "Vzz_axis": "at 88° to its shortest bond (to C)", "isotope": "14N", "quadrupole_coupling_size_MHz": 4.67, "highest_NQR_line_MHz": 3.54}, "N2": {"Vzz_1e21_V_per_m2": -3.7, "asymmetry": 0.13, "Vzz_axis": "at 90° to its shortest bond (to C)", "isotope": "14N", "quadrupole_coupling_size_MHz": 1.83, "highest_NQR_line_MHz": 1.43}, "S": {"Vzz_1e21_V_per_m2": 0.46, "asymmetry": 0.96, "isotope": "33S", "quadrupole_coupling_size_MHz": 0.766, "highest_NQR_line_MHz": 0.438}}}, "structure": {"cell": {"a": 7.67, "b": 8.07, "c": 9.746, "alpha": 67.15, "beta": 72.6, "gamma": 85.22}, "sites": [["C", "1a", 0, 0, 0], ["C", "1a", 0.0213, 0.3618, 0.396], ["C", "1a", 0.1681, 0.9137, 0.0122], ["C", "1a", 0.2974, 0.8718, 0.9009], ["C", "1a", 0.3437, 0.4592, 0.526], ["C", "1a", 0.3816, 0.2758, 0.1315], ["C", "1a", 0.429, 0.6237, 0.4941], ["C", "1a", 0.4432, 0.3249, 0.8528], ["C", "1a", 0.447, 0.3158, 0.5148], ["C", "1a", 0.4632, 0.7865, 0.9236], ["C", "1a", 0.5164, 0.7445, 0.0601], ["C", "1a", 0.585, 0.7392, 0.8049], ["C", "1a", 0.6156, 0.6419, 0.456], ["C", "1a", 0.6402, 0.3294, 0.4746], ["C", "1a", 0.6746, 0.6578, 0.0736], ["C", "1a", 0.6621, 0.1732, 0.9943], ["C", "1a", 0.7264, 0.4947, 0.4466], ["C", "1a", 0.7159, 0.103, 0.1326], ["C", "1a", 0.7496, 0.1825, 0.4638], ["C", "1a", 0.7418, 0.6518, 0.8247], ["C", "1a", 0.7799, 0.1488, 0.8602], ["C", "1a", 0.8808, 0.0224, 0.1328], ["C", "1a", 0.9193, 0.507, 0.4075], ["C", "1a", 0.9368, 0.1983, 0.4249], ["C", "1a", 0.9427, 0.0644, 0.8639], ["C", "1a", 0.9515, 0.5138, 0.9816], ["H", "1a", -0.0114, 0.4349, 0.9092], ["H", "1a", 0.0269, 0.0461, 0.7596], ["H", "1a", 0.0619, 0.6115, 0.9475], ["H", "1a", 0.1688, 0.3727, 0.3654], ["H", "1a", 0.1916, 0.8799, 0.1246], ["H", "1a", 0.1958, 0.4483, 0.5606], ["H", "1a", 0.2771, 0.8993, 0.7884], ["H", "1a", 0.2735, 0.3654, 0.1004], ["H", "1a", 0.3346, 0.419, 0.8632], ["H", "1a", 0.3208, 0.1448, 0.2173], ["H", "1a", 0.3838, 0.1892, 0.5365], ["H", "1a", 0.4347, 0.7792, 0.1565], ["H", "1a", 0.4536, 0.3332, 0.1852], ["H", "1a", 0.3917, 0.2142, 0.8357], ["H", "1a", 0.554, 0.3966, 0.7497], ["H", "1a", 0.5525, 0.7706, 0.6968], ["H", "1a", 0.6263, 0.1105, 0.2392], ["H", "1a", 0.6789, 0.7693, 0.4316], ["H", "1a", 0.6813, 0.0582, 0.4865], ["H", "1a", 0.7202, 0.6231, 0.1758], ["H", "1a", 0.7409, 0.1937, 0.7538], ["H", "1a", 0.8394, 0.6144, 0.7365], ["H", "1a", 0.9229, 0.9736, 0.2384], ["H", "1a", 0.9244, 0.425, 0.1036], ["H", "1a", 0.9861, 0.6315, 0.3873], ["H", "1a", 1.0201, 0.0852, 0.4165], ["O", "1a", 0.144, 0.7347, 0.6515], ["O", "1a", 0.2103, 0.8499, 0.3692], ["O", "1a", 0.4006, 0.949, 0.4871], ["N", "1a", 0.5043, 0.2618, 0.9909], ["N", "1a", 0.7847, 0.6088, 0.9591], ["S", "1a", 0.284, 0.8053, 0.5015]], "relaxed_in": "r²SCAN+rVV10", "starting_structure": "a measured one from the Crystallography Open Database"}, "ground_state": {"method": "r²SCAN+rVV10", "program": "dft", "energy_above_hull_meV_per_atom": 177, "magnetic_order": "none"}, "notes_on_the_results": {"notes": ["By Löwdin's projections, N1's p orbital along the axis of Vzz holds 1.59 electrons, and the two across it 1.17 each on average; N2's p orbital along the axis of Vzz holds 1.41 electrons, and the two across it 1.20 each on average. These counts move charge from anions to cations, so they compare only between sites with like neighbours, and to about 0.03 electron. In our tests such counts followed large changes of a gradient, but not always those of about 10%.", "Where the asymmetry is near 1, Vzz's sign and axis say little.", "The remaining notes are on the crystal's structure and ground state.", "Its volume ends 6% smaller than in the measured structure from which it began. The calculation leaves out thermal and zero-point expansion.", "In our tests on crystals of molecules, so narrow a gap in r²SCAN+rVV10 was typically 25 to 40% narrower than HSE06's, which may itself be too narrow."]}, "run_times": {"this_property": ["r²SCAN+rVV10 single point with electric field gradients (58 atoms, 84 k-points): 38 s on 16 vCPUs (AMD EPYC).", "r²SCAN+rVV10 single point (58 atoms, 84 k-points): 58 s on 16 vCPUs (AMD EPYC).", "Together these used 26 vCPU-minutes."]}}